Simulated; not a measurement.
{"formula": "HfTi2NiPd3As4", "space_group": "Pm", "property": "band gap", "method": {"name": "HSE06, without phonons or spin–orbit coupling, but for the values that name the coupling", "program": "dft", "known_error": "In our tests HSE06 closed several narrow gaps, of up to 0.3 eV, and an optical one of 0.75 eV. A zero can also be false where the real crystal has a lower symmetry."}, "structure": {"cell": {"a": 6.436, "b": 3.782, "c": 7.511, "beta": 90.57}, "sites": [["Hf", "1a", 0, 0, 0], ["Ti", "1a", 0.5009, 0, 0.1273], ["Ti", "1b", 0.9179, 0.5, 0.6202], ["Ni", "1b", 0.8263, 0.5, 0.2517], ["Pd", "1a", 0.084, 0, 0.3697], ["Pd", "1a", 0.6078, 0, 0.735], ["Pd", "1b", 0.3119, 0.5, 0.8702], ["As", "1a", 0.1984, 0, 0.6791], ["As", "1a", 0.6914, 0, 0.4175], ["As", "1b", 0.233, 0.5, 0.1975], ["As", "1b", 0.71, 0.5, 0.9473]], "relaxed_in": "r²SCAN", "starting_structure": "a calculated one from the Open Quantum Materials Database"}, "values": {"band_gap_eV": 0.0, "band_gap_with_spin_orbit_eV": 0.0}, "ground_state": {"method": "r²SCAN", "program": "dft", "energy_above_hull_meV_per_atom": 36, "band_gap_eV": 0.0, "band_gap_with_spin_orbit_eV": 0.0, "magnetic_order": "none"}, "notes_on_the_results": {"notes": ["The valence and conduction bands overlap, by at least 0.38 eV.", "When HSE06 is made self-consistent with spin–orbit coupling, any gap is still under 0.05 eV."]}, "run_times": {"this_property": ["HSE06 single point with band energies (11 atoms, 105 k-points, bands at 14 k-points): 49 s on 16 vCPUs (AMD EPYC).", "HSE06+SOC single point with band energies (11 atoms, 105 k-points, bands at 3 k-points): 4.5 min on 32 vCPUs (AMD EPYC).", "Together these used 2.6 vCPU-hours."]}}